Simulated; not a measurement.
{"formula": "KBCF6", "space_group": "P2_1/c", "property": "electric field gradients and quadrupole couplings", "method": {"name": "r²SCAN", "program": "dft", "known_error": "In our tests on 74 crystals, 83 quadrupole couplings of various elements lay typically 10% from the measured ones, and within 25% four times in five, though small ones can be far off."}, "notes": ["The gradients are for atoms at rest. Vzz is the tensor's principal value of largest size. A coupling is the size of eQVzz/h, for the isotope's tabulated quadrupole moment Q (Stone, IAEA, INDC(NDS)-0833, 2021). A site's number counts its element's sites in the structure's order.", "The remaining notes are on the crystal's structure and ground state.", "The gap of a halide in r²SCAN is typically 25 to 35% too narrow, by our tests."], "caution": "Some of these results are doubtful; see the notes after them.", "values": {"sites": {"K": {"Vzz_1e21_V_per_m2": 0.74, "asymmetry": 0.84, "isotope": "39K", "quadrupole_coupling_size_MHz": 1.08, "highest_NQR_line_MHz": 0.601}, "B": {"Vzz_1e21_V_per_m2": -1.12, "asymmetry": 0.05, "Vzz_axis": "at 70° to its shortest bond (to F)", "isotope": "11B", "quadrupole_coupling_size_MHz": 1.1, "highest_NQR_line_MHz": 0.548}, "C": {"Vzz_1e21_V_per_m2": -6.36, "asymmetry": 0.05}, "F1": {"Vzz_1e21_V_per_m2": 14.2, "asymmetry": 0.12}, "F2": {"Vzz_1e21_V_per_m2": 26.3, "asymmetry": 0.06}, "F3": {"Vzz_1e21_V_per_m2": 14.3, "asymmetry": 0.12}, "F4": {"Vzz_1e21_V_per_m2": 26.3, "asymmetry": 0.04}, "F5": {"Vzz_1e21_V_per_m2": 25.8, "asymmetry": 0.08}, "F6": {"Vzz_1e21_V_per_m2": 14.4, "asymmetry": 0.07}}}, "structure": {"cell": {"a": 4.776, "b": 16.272, "c": 6.283, "beta": 102.85}, "sites": [["K", "4e", 0.1891, 0.1547, 0.226], ["B", "4e", 0.2769, 0.6618, 0.8431], ["C", "4e", 0.3844, 0.5814, 0.7266], ["F", "4e", 0.0298, 0.6946, 0.7057], ["F", "4e", 0.1983, 0.5168, 0.7066], ["F", "4e", 0.2206, 0.6379, 0.0441], ["F", "4e", 0.3581, 0.0522, 0.6653], ["F", "4e", 0.4118, 0.5969, 0.517], ["F", "4e", 0.5029, 0.2209, 0.6169]], "relaxed_in": "r²SCAN", "starting_structure": "a measured one from the Crystallography Open Database"}, "ground_state": {"method": "r²SCAN", "program": "dft", "energy_above_hull_meV_per_atom": 219, "magnetic_order": "none"}, "notes_on_the_results": {"notes": ["Among the atoms of B, Vzz lies along 2 different directions.", "By Löwdin's projections, B's p orbital along the axis of Vzz holds 0.69 electrons, and the two across it 0.49 each on average. These counts move charge from anions to cations, so they compare only between sites with like neighbours, and to about 0.03 electron. In our tests an imbalance of under 0.2 electron followed the gradient poorly.", "Where the asymmetry is near 1, Vzz's sign and axis say little."]}, "run_times": {"this_property": ["r²SCAN single point with electric field gradients (36 atoms, 96 k-points): 16 s on 16 vCPUs (AMD EPYC).", "r²SCAN single point (36 atoms, 96 k-points): 22 s on 16 vCPUs (AMD EPYC).", "Together these used 10 vCPU-minutes."]}}